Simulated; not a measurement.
{"series": "The intrinsic stacking fault on (1 1 1) in fcc Cu(1−x)Au(x)", "what_changes": "the composition", "about": "These values are gathered from the members' own records, and the series may have further members that aren't given here. A pair of members is compared in the methods that have both. The methods disagree on it if two put it in opposite orders, each by more than any stated margin, and it's otherwise too close to tell if one is within that margin. Signs are counted likewise. A percentage is null where the mean size is within the margin. Agreement between methods doesn't show that they're right.", "quantities": [{"quantity": "the fault's energy, in mJ/m²", "methods_and_checks": ["r²SCAN relaxed a member in the DFT code, with plane waves and PAW, and any other functional is a single point on that structure, scaled to its own volume but for HSE06 and TASK. The changes from the pure host missed their check against six measured alloys, of Cu, Ag, Ni and Ge. All fell, as measured, but five fell too far, and the median error was 91% (19 mJ/m²). In Cu that can take the energy below zero, where the measured ones stay positive. The one semiconductor was GeSi, whose measured change is within its own error. Real alloys needn't be random."], "members": [{"member": "x = 0", "r2SCAN": 48.1, "PBEsol": 46.1, "RPBE": 36.2}, {"member": "x = 0.083", "note": "Its 3 quasirandom cells span 3.2 mJ/m².", "r2SCAN": 49.3, "PBEsol": 47.6, "RPBE": 37.3}, {"member": "x = 0.25", "note": "Its 3 quasirandom cells span 4.1 mJ/m².", "r2SCAN": 44.4, "PBEsol": 44.0, "RPBE": 36.9}, {"member": "x = 0.5", "note": "Its 3 quasirandom cells span 5.4 mJ/m².", "r2SCAN": 47.9, "PBEsol": 50.9, "RPBE": 40.4}, {"member": "x = 0.75", "note": "Its 3 quasirandom cells span 11.4 mJ/m².", "r2SCAN": 39.2, "PBEsol": 47.9, "RPBE": 38.8}], "agreement": {"margin": 3.0, "all methods": {"on_each_member's_sign": {"agree": 5, "disagree": 0}, "on_each_pair's_order": {"agree": 1, "disagree": 1, "too_close_to_tell": 8}}, "PBEsol against r2SCAN": {"on_each_member's_sign": {"agree": 5, "disagree": 0}, "on_each_pair's_order": {"agree": 2, "disagree": 1, "too_close_to_tell": 7}, "mean_difference": 1.52, "mean_absolute_difference_as_percent_of_the_mean_size": 6.9, "mean_absolute_difference_in_changes_between_members_as_percent_of_their_mean_size": 109.2}, "RPBE against r2SCAN": {"on_each_member's_sign": {"agree": 5, "disagree": 0}, "on_each_pair's_order": {"agree": 1, "disagree": 0, "too_close_to_tell": 9}, "mean_difference": -7.86, "mean_absolute_difference_as_percent_of_the_mean_size": 17.2, "mean_absolute_difference_in_changes_between_members_as_percent_of_their_mean_size": 115.5}}}]}